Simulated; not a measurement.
{"formula": "CdV2O6", "space_group": "C2/m", "property": "electronic permittivity and Born charges", "method": {"name": "HSE06 perturbation theory, with the ions held, on the structure from r²SCAN", "program": "dft", "known_error": "In our tests of HSE06 on 19 crystals without moments, the electronic permittivity was typically 2% from the measured one, and at worst 35% too low."}, "notes": ["The indices and the reflectance, at normal incidence, hold well below the gap and above the vibrations, and the polarisability is by Clausius and Mossotti's relation. A single permittivity is a mean over directions, and the single index and the reflectance follow from the mean electronic permittivity. The principal indices are listed lowest first, and the birefringence is their spread.", "Tensors have x along a and y in the plane of a and b, and a Born tensor is that of the atom at its site's listed position, with a row for each direction of the field. An element's sites are numbered in the structure's order.", "The structure's stability wasn't tested in HSE06.", "The remaining notes are on the crystal's structure and ground state.", "In our tests on thirteen oxides of pentavalent V, the gap in r²SCAN was from 13% narrower than the measured one to 30% wider, and more often wider."], "structure": {"cell": {"a": 9.403, "b": 3.538, "c": 6.979, "beta": 112.48}, "sites": [["Cd", "2a", 0, 0, 0], ["V", "4i", 0.1863, 0, 0.6398], ["O", "4i", 0.0298, 0, 0.6976], ["O", "4i", 0.3051, 0, 0.4361], ["O", "4i", 0.3338, 0, 0.8706]], "relaxed_in": "r²SCAN", "starting_structure": "a measured one from the Crystallography Open Database"}, "values": {"electronic_permittivity": 4.87, "refractive_index": 2.21, "principal_refractive_indices": [2.044, 2.257, 2.31], "birefringence": 0.265, "reflectance_below_the_gap": 0.142, "electronic_polarisability_Å3_per_formula_unit": 14.4, "electronic_permittivity_tensor": [[5.04, 0, 0.21], [0, 5.33, 0], [0.21, 0, 4.23]], "born_charges_e": [{"site": "Cd", "mean": 2.86, "tensor": [[3.02, 0, -0.65], [0, 2.43, 0], [0.55, 0, 3.13]]}, {"site": "V", "mean": 5.43, "tensor": [[5.68, 0, 1.11], [0, 6.72, 0], [0.2, 0, 3.9]]}, {"site": "O1", "mean": -2.01, "tensor": [[-3.76, 0, 0.35], [0, -0.9, 0], [0.24, 0, -1.36]]}, {"site": "O2", "mean": -2.8, "tensor": [[-1.5, 0, 0.43], [0, -5.63, 0], [0.65, 0, -1.27]]}, {"site": "O3", "mean": -2.05, "tensor": [[-1.92, 0, -1.56], [0, -1.4, 0], [-1.37, 0, -2.84]]}]}, "ground_state": {"method": "r²SCAN", "program": "dft", "energy_above_hull_meV_per_atom": 0, "magnetic_order": "none"}, "run_times": {"this_property": ["HSE06 single point (9 atoms, 36 k-points): 7 s on 16 vCPUs (AMD EPYC).", "HSE06 DFPT permittivity and Born charges with their ground state (9 atoms, 36 k-points, further k-points of its own for the field's response): 25 s on 16 vCPUs (AMD EPYC).", "Together these used 8.5 vCPU-minutes."]}}